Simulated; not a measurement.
{"formula": "ScFe2NiC", "space_group": "P4/mmm", "property": "magnetocrystalline anisotropy and orbital moments", "method": {"name": "r²SCAN with spin–orbit coupling, in the projected form, by second variation, summed by tetrahedra, without the spins' canting", "program": "dft", "known_error": "On 20 ferromagnetic metals in our tests, given their measured structures and orders, it had the measured easy direction for 16 and the anisotropy constant within a factor of two for 10, but another order can reverse its sign. r²SCAN has no unique form for spins that can tilt. On 60 random magnets with small cells, in the DFT code but with smearing, older PAW data and coarser k-meshes, the spin–orbit part in its multicollinear form, which we trust less, differed from the projected form's by a median of 21%, and had the other sign for 6."}, "notes": ["The anisotropy is for 0 K, and includes the dipolar energy. We haven't tested the orbital moments against measurements.", "The remaining notes are on the crystal's structure and ground state.", "r²SCAN puts the magnetic metals Cr, Fe and Co too low in energy beside many of their compounds, so one that has been made can seem unstable, most of all where that element is among its competing phases.", "r²SCAN can give a metal moments that are too large, or that the real one lacks, and can choose the wrong order."], "caution": "The crystal's structure or ground state is in some doubt; see the notes after the results.", "structure": {"cell": {"a": 3.899, "c": 3.877}, "sites": [["Sc", "1a", 0, 0, 0], ["Fe", "2e", 0, 0.5, 0.5], ["Ni", "1c", 0.5, 0.5, 0], ["C", "1d", 0.5, 0.5, 0.5]], "relaxed_in": "r²SCAN", "starting_structure": "a calculated one from the Alexandria database"}, "values": {"anisotropy_constant_MJ_per_m3": -0.17, "anisotropy_energy_meV_per_magnetic_atom": -0.031, "easy_plane_at_right_angles_to": "c", "direction_is_clear_of_the_k_point_error": true, "orbital_moments_μB": {"spins along c": {"Sc": -0.004, "Fe": 0.033}, "spins along a": {"Sc": -0.004, "Fe": 0.045}}}, "ground_state": {"method": "r²SCAN", "program": "dft", "energy_above_hull_meV_per_atom": 190, "magnetic_order": "antiferromagnetic"}, "notes_on_the_results": {"notes": ["In the calculated order, spins are opposed in half of the Fe–Fe pairs at 2.76 Å and in none at 3.88 Å. The real crystal's pattern can be another.", "Spin–orbit coupling is added to the collinear state by second variation. In r²SCAN the spin moments within atomic spheres are Sc ±0.29 and 0.00; Fe ±2.00 μB.", "The spins lie in the plane at right angles to c. Along c they cost 0.0313 meV per magnetic atom more, so K = −0.170 MJ/m³, to within about 0.013 from the k-points and how they are summed.", "In meV per magnetic atom, the energy along a less that along c is made of −0.0386 from spin–orbit coupling in second variation with smearing, −0.0034 from removing the smearing and +0.0106 from the dipolar fields between the atoms (without a sample's shape). Half the change in each element's spin–orbit energy is Sc +0.0073, Fe −0.0475, Ni +0.0026, C +0.0003. That splits what two elements cause together equally between them, and would add up to the first part if second order were exact.", "Orbital moments are means over a site's atoms, projected on orthogonalised (Löwdin) atomic orbitals, in second variation, and positive where parallel to the atom's spin.", "The dipolar part is summed over the spin density of the run without spin–orbit coupling. It leaves out each atom's field on itself, taking an atom to be all the points that lie nearest to it. With touching spheres as the atoms, it would be +0.014 meV per magnetic atom, in place of +0.011.", "In its projected form, r²SCAN sees the spin density only along the direction that is being tested, so a tilt of the spins away from that direction has no exchange field. Symmetry lets the spins cant when they lie along some of these directions. The projected form leaves out the energy of that canting, which can exceed the whole anisotropy, and reverse its sign.", "The finest k-mesh has 2,000 points. The directions' energies are summed on it by tetrahedra, which have no smearing but converge more slowly with the k-mesh. The density, the spin and orbital moments and the elements' shares have a Gaussian smearing of 0.1 eV. The PAW data and the cutoff, of 561 eV, are the defaults of the DFT code.", "The remaining notes are on the crystal's structure and ground state.", "In its magnetic order, a distortion shifts atoms by up to 0.02 Å, which is averaged out in the structure that is given."]}, "run_times": {"this_property": ["r²SCAN single point (20 atoms, 250 k-points, spin-polarised): 33 s on 8 vCPUs (Intel Xeon).", "NumPy and SciPy, dipolar sum over the spin density: 8 s on 8 vCPUs (Intel Xeon).", "r²SCAN single point with force-theorem magnetic anisotropy, continued from the converged state (20 atoms, 250 k-points, 2,000-point k-mesh for the non-self-consistent bands, spin-polarised): 5.6 min on 8 vCPUs (Intel Xeon).", "Together these used 51 vCPU-minutes."]}}